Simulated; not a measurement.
{"fragment": "CH2NH2", "formula": "CH4N", "face": "NbSi₂(10-12)", "about": "Part of a network of reactions for the thermal atomic layer deposition of NbSi2 on itself. The slab was cut from the crystal at rev-vdW-DF2's lattice (a = 4.810, c = 6.607 Å), and is 7.6 Å thick, with its lowest 52% of atoms held and Si outermost. In rev-vdW-DF2 it had the lowest surface energy, by only 1 to 3%, of 24 endings of 6 low-index faces that aren't polar, each in its smallest cell, at chemical potentials midway between those of the film's equilibria with its two neighbouring solids. In rev-vdW-DF2's tests of this slab with Cl, CO and an adatom, a finer k-mesh than the energies' moved an energy of adsorption by up to 0.006 eV (0.5%), a wider cell (where the site was the same) by 0.01 eV (1.0%), and more held layers by 0.03 eV (2.5%), where the percentages are of those energies' mean size.", "method": "Plane-wave PAW DFT. rev-vdW-DF2 made the structures and vibrations, from starts that learned potentials proposed, and r²SCAN+rVV10, optB88-vdW and RPBE are single points on those structures. optB88-vdW is close kin to rev-vdW-DF2, so their agreement shows little, and RPBE has no dispersion, so it binds large fragments too weakly. A star marks what is adsorbed. Each fragment is alone in its cell on a clean face, where a film that grows is crowded and rough. Energies are electronic, with no zero-point energy unless they say so. The slab is Nb27Si60, with its lowest 45 atoms held, in a cell of 1.53 nm² by 22.5 Å, with a dipole correction. Its k-mesh is 2×2 shifted for structures and 3×3 shifted for energies, which are extrapolated from a Gaussian smearing of 0.2 eV. Each energy had a search for lower electronic states. rev-vdW-DF2's also tested for a magnet, and the other methods have spin only where it found one. Free molecules and solids were relaxed in rev-vdW-DF2 too, in cells and meshes of their own, and each method has one cutoff for them and the slab. Atoms count as bonded within 1.22 times the sum of their covalent radii plus 0.1 Å, and hollows of different stacking aren't told apart. Wavenumbers are with the slab held still, so by the reduced mass the stretch of a bond to one of its atoms is too low, by up to about half where that atom is much the lighter.", "search": "The learned potential PET-MAD relaxed 40 starts, which were made by docking it at random sites. It then tried 16 changes to the lowest. Another learned potential relaxed 96 more starts. DFT relaxed 4 of the proposed structures.", "known_errors": ["Against 9 binding energies of H, O and small molecules on Ru, Rh and Ir, derived from measurements, the mean absolute error was 0.33 eV (29% of the mean size) in rev-vdW-DF2, 0.49 (43%) in r²SCAN+rVV10, 0.33 (29%) in optB88-vdW and 0.29 (25%) in RPBE. In rev-vdW-DF2, all of them were too strong. RPBE's error is mostly that of NH₃ and two alkanes, which it binds too weakly or not at all. In rev-vdW-DF2, 7 differences between them of over 0.2 eV (0.61 on average) were 25% off, and 100% had the right sign. So rev-vdW-DF2 missed our pass mark (0.2 eV and 25%, with differences under 50% off and 85% right in sign). Trends between faces are barely tested. No measured case had a halogen, a precursor or a large ligand, or was on Mo or a compound.", "A random 75 early fragments were searched again, about three times as hard and from another seed. In rev-vdW-DF2 that found a state over 0.1 eV lower (3% of a mean formation energy) in 6 of them, by at most 0.8 eV. The larger ones among them had had about 50 to 65 starts on PET-MAD, where later ones have 112."], "formation_energy_eV": {"reaction": "CH4(g) + NH3(g) → CH2NH2* + 1.5 H2(g)", "rev-vdW-DF2": 0.12, "r²SCAN+rVV10": 0.15, "optB88-vdW": 0.1, "RPBE": 0.99, "range": "0.89 eV, 262% of their mean size (0.05 eV without RPBE)", "signs": "agree"}, "in_rev-vdW-DF2": {"bonded": "C to 1 Si; N to 1 Nb", "bonds_to_the_slab_Å": {"C1–Si(s)": [1.92], "N4–Nb(s)": [2.36]}, "own_bonds_Å": {"C1–H2": 1.1, "C1–H3": 1.1, "C1–N4": 1.49, "N4–H5": 1.03, "N4–H6": 1.03}, "bader_charge_e": -0.62, "bader_charges_e": {"C1": -0.35, "H2": 0.03, "H3": 0.02, "N4": -1.05, "H5": 0.36, "H6": 0.37}, "work_function_eV": {"clean": 4.98, "with_it": 4.51}, "d_band_centre_of_the_bonded_atoms_when_clean_eV": 0.61, "largest_move_of_a_slab_atom_Å": 0.22, "poses_and_their_eV_above_it_on_the_structures_mesh": [["C to 1 Si; N to 1 Nb", 0.0], ["C to 1 Si; N to 1 Nb", 0.1], ["C to 1 Si; N to 1 Nb", 0.11]], "structure_Å": "C1 0.00 0.00 1.36; H2 0.94 -0.38 1.79; H3 -0.44 0.72 2.07; N4 -0.90 -1.15 1.08; H5 -1.88 -0.83 1.07; H6 -0.84 -1.88 1.80; Si(s) 0.43 0.74 -0.36; Nb(s) -0.53 -1.94 -1.12"}, "run_times": ["a search for a fragment's poses with the learned potential PET-MAD (93 atoms): 270 s on 16 vCPUs (AMD EPYC).", "relaxations with a learned potential, and not DFT (93 atoms): 14 s on one shared H100.", "rev-vdW-DF2 relaxation of a slab, 5 runs (87 to 93 atoms): 33 to 237 s each on 16 vCPUs (AMD EPYC, Intel Xeon).", "rev-vdW-DF2 single point on a slab, with a search for lower electronic states, 3 runs (87 to 93 atoms): 16 to 202 s each on 16 vCPUs (AMD EPYC).", "r²SCAN+rVV10 single point on a slab, with a search for lower electronic states, 2 runs (87 to 93 atoms): 114 to 126 s each on 16 vCPUs (AMD EPYC).", "optB88-vdW single point on a slab, with a search for lower electronic states, 2 runs (87 to 93 atoms): 36 to 41 s each on 16 vCPUs (AMD EPYC).", "RPBE single point on a slab, with a search for lower electronic states, 2 runs (87 to 93 atoms): 31 to 81 s each on 16 vCPUs (AMD EPYC).", "rev-vdW-DF2 force constants of an adsorbate by finite differences in the DFT code (93 atoms): 1,596 s on 16 vCPUs (Intel Xeon)."]}